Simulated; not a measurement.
{"material": "amorphous Nb₂O₅", "defect": "W in place of Nb", "method": "These results are calculated by density functional theory, in the hybrid HSE06 unless a key names another functional. The film is modelled by 6 periodic cells, with no surface, which were chosen from 8 for a low energy and a wide gap. First the learned potential PET-MAD-S 1.6 quenched them from the melt at about 60 K/ps, with springs to keep hot anions from pairing. r²SCAN then aged each by keeping whichever of over 100 local disturbances lowered it, and r²SCAN+rVV10 relaxed it to zero stress. Plain r²SCAN then relaxed its atoms once more. Each site is a random Nb atom of a cell. The film only relaxes about the defect, and isn't melted or annealed with it, so an impurity that was there during growth may be bonded otherwise. Our plane-wave PAW DFT code relaxed each charge at fixed volume and spin, first in r²SCAN (500 eV) from distorted starts and from the neighbouring charges' structures, and then in HSE06 (450 eV) from the best of those, at Γ. Spin–orbit coupling and zero-point motion are left out. Charged cells have Kumagai and Oba's correction, and vertical levels that of Gake et al., both in our own code, with the film's dielectric constants from perturbation theory in r²SCAN, at Γ in one to three of its cells.", "known_error": "In our tests, mostly on vacancies, H and main-group guests in oxides and nitrides, a site's thermodynamic level in HSE06 moved by 0.05 eV in VASP at the same structures (root mean square), by 0.2 in a cell four times as large, and by 0.2 with 60% more starts, which moved a mean of six sites by 0.1. Most hardly moved, and a few by 1 eV or more. Those starts moved HSE06's vertical levels by 0.4 eV, and formation energies in both HSE06 and r²SCAN by 0.2, apart from two sites in Si₃N₄. Where we compared them, HSE06's gaps of such cells lay from about 1.5 eV under measured ones (SiO₂ and AlN) to about 1 over (Nb₂O₅), so whether a level near an edge is in a real film's gap isn't settled.", "check_against_measurements": "In HSE06, eleven vertical levels in amorphous oxides were 0.9 eV from measured absorption, photoemission and detrapping energies (root mean square), which misses our bar of 0.6, though an absorption also has the attraction that these leave out. The error in a change was 1.2 eV, against 2.1 for predicting none. HSE06's thermodynamic levels in two silicate glasses failed against redox potentials in melts: under 80% of pairs were in order, and changes were worse than predicting none. A melt compensates each charge and these cells don't, and the errors follow the defect's charge, by about 1 eV for each unit.", "warnings": ["Some of these results are doubtful; see the notes after them."], "definitions": "A level is the Fermi level at which two relaxed charges are equal in energy, whatever barrier lies between them. A vertical level keeps the atoms of its first charge, and has no attraction between electron and hole. Each method's edges are its own highest filled and lowest empty levels of the same cell with nothing added. They can be tail states, and they and the film's own traps can lie on the miscoordinated atoms that a fast quench leaves. U is the level at which a charge gains an electron less that at which it loses one. It is given only at sites where every carrier is on or beside the defect, and the spin on the W changes in both steps with no bond between anions made or broken, so its mean needn't be the difference of the mean levels. A carrier counts as spread if under about half of it lies in a sphere of 15 atoms' volume. So small a cell can't hold a shallow, hydrogen-like state. A state with no unpaired electron is spin-restricted. Each method has its own state of each charge, which is the lowest that it found, except that one with a spread carrier has to be 0.7 eV lower to count, and one with a carrier trapped elsewhere 0.5 eV. Charges that weren't tried can be lower, as the film itself can trap further carriers. A bond is any contact within 0.45 Å of the covalent radii's sum that no third atom bridges at over 80°. Formation energies have the Fermi level at the method's own valence edge, and exchange atoms with bcc W and bcc Nb. They leave out what the glass itself gained, where undoing the defect shows a gain. If the W held all the change, its formal valence would be the charge plus 5. An atom's spin or share is that in its Voronoi cell.", "charges_tried": ["+1", "0", "−1", "−2"], "site": "3 of 6", "place_angstrom": [9.48, 4.25, 5.51], "bonds_of_the_Nb_that_was_there_in_r2scan": "O at 1.82, O at 1.87, O at 1.91, O at 1.97, O at 2.11 Å", "the_host_cells_atoms_by_number_of_bonds_in_r2scan": {"Nb": {"5": 15, "6": 15}, "O": {"1": 1, "2": 58, "3": 16}}, "structure_before_relaxing_made_from_the_r2scan_host": {"lattice_angstrom": [[11.75, 0.633, -0.668], [0.645, 11.845, -0.125], [-0.666, -0.126, 11.288]], "positions_angstrom": {"Nb1": [1.03, 0.92, 2.02], "Nb2": [6.25, 6.37, 5.54], "Nb3": [9.47, 6.59, 7.51], "Nb4": [0.09, 5.66, 10.86], "Nb5": [8.67, 11.7, 2.58], "Nb6": [3.38, 1.25, 7.48], "Nb7": [7.67, 9.99, 5.07], "Nb8": [6.0, 10.78, 8.37], "Nb9": [1.45, 8.86, 9.73], "Nb10": [4.15, 7.57, 7.63], "Nb11": [0.58, 3.43, 3.97], "Nb12": [4.41, 10.89, 3.3], "Nb13": [10.33, 3.9, 0.17], "Nb14": [7.87, 1.0, 9.8], "Nb15": [3.02, 8.23, 1.45], "Nb16": [5.35, 5.57, 0.38], "Nb17": [8.55, 8.78, 1.17], "Nb18": [7.04, 7.08, 9.2], "Nb19": [11.42, 10.81, 0.43], "Nb20": [7.35, 1.25, 6.17], "Nb21": [3.65, 2.7, 1.83], "Nb22": [4.13, 3.24, 5.2], "Nb23": [2.99, 4.23, 8.83], "Nb24": [11.64, 7.61, 2.38], "Nb25": [8.15, 5.89, 2.36], "Nb26": [5.71, 0.15, 0.56], "Nb27": [2.42, 10.56, 6.39], "Nb28": [11.21, 9.23, 5.81], "Nb29": [0.96, 0.78, 9.57], "O30": [3.59, 1.39, 5.61], "O31": [8.13, 5.75, 6.13], "O32": [9.82, 11.8, 10.52], "O33": [11.18, 2.21, 0.68], "O34": [1.4, 8.02, 2.43], "O35": [2.39, 2.18, 9.06], "O36": [2.99, 0.69, 2.69], "O37": [10.12, 4.75, 7.2], "O38": [0.55, 10.19, 6.32], "O39": [8.37, 9.8, 3.23], "O40": [4.38, 6.92, 1.26], "O41": [5.96, 10.76, 4.26], "O42": [0.61, 1.54, 3.81], "O43": [8.98, 5.08, 0.81], "O44": [5.41, 10.92, 1.61], "O45": [3.13, 9.54, 0.25], "O46": [1.53, 0.48, 7.44], "O47": [7.92, 1.45, 7.94], "O48": [4.5, 1.59, 0.55], "O49": [10.93, 4.51, 10.37], "O50": [11.27, 4.06, 4.86], "O51": [7.1, 8.36, 5.47], "O52": [9.52, 9.92, 5.86], "O53": [7.16, 11.25, 6.5], "O54": [5.01, 0.95, 8.31], "O55": [6.58, 4.9, 1.52], "O56": [6.75, 6.25, 3.79], "O57": [10.7, 7.01, 9.0], "O58": [3.63, 3.28, 7.21], "O59": [3.09, 8.11, 9.21], "O60": [2.89, 8.8, 6.75], "O61": [5.62, 6.55, 10.44], "O62": [-0.64, 1.27, 9.3], "O63": [8.01, 10.63, 0.9], "O64": [1.81, 2.95, 2.11], "O65": [8.24, 7.96, 7.9], "O66": [11.47, 8.71, 4.04], "O67": [10.56, 7.38, 6.26], "O68": [1.22, 10.91, 1.94], "O69": [9.6, 7.29, 2.31], "O70": [5.97, 2.27, 5.8], "O71": [6.38, 1.14, 10.79], "O72": [8.73, 2.6, 5.62], "O73": [1.8, 1.0, 0.18], "O74": [5.57, 8.88, 8.31], "O75": [5.22, 10.97, 10.11], "O76": [4.25, 11.04, 7.22], "O77": [11.06, 4.28, 2.01], "O78": [1.36, 7.1, 11.11], "O79": [8.55, 2.7, 10.36], "O80": [10.53, 9.32, 1.21], "O81": [6.77, 1.03, 2.1], "O82": [4.68, 2.9, 3.36], "O83": [1.67, 10.66, 9.24], "O84": [4.66, 7.4, 5.75], "O85": [0.39, 8.4, 8.26], "O86": [2.94, 10.87, 4.67], "O87": [5.23, 4.76, 5.5], "O88": [3.89, 9.15, 2.89], "O89": [11.77, 6.78, 0.6], "O90": [7.25, 7.58, 1.66], "O91": [7.82, 8.21, 10.68], "O92": [10.33, 11.96, 1.94], "O93": [0.59, 5.56, 3.88], "O94": [3.26, 5.87, 7.88], "O95": [4.34, 4.32, 10.01], "O96": [5.9, 6.48, 7.7], "O97": [8.22, 5.74, 9.12], "O98": [8.58, 12.06, 4.48], "O99": [3.9, 4.32, 1.0], "O100": [2.45, 3.8, 4.68], "O101": [8.96, 4.92, 3.73], "O102": [1.45, 4.71, 9.76], "O103": [7.69, 11.03, 9.02], "O104": [-0.15, 9.23, 11.01], "W105": [9.48, 4.25, 5.51]}}, "gap_in_hse06_ev": 4.45, "gap_in_r2scan_ev": 3.34, "levels": [{"charges": "+1/0", "above_valence_edge_in_hse06_ev": 3.68, "below_conduction_edge_in_hse06_ev": 0.77, "above_valence_edge_in_r2scan_ev": 2.96}, {"charges": "0/−1", "above_valence_edge_in_hse06_ev": 4.36, "below_conduction_edge_in_hse06_ev": 0.08, "above_valence_edge_in_r2scan_ev": 3.34}, {"charges": "−1/−2", "above_valence_edge_in_hse06_ev": 4.07, "below_conduction_edge_in_hse06_ev": 0.38, "above_valence_edge_in_r2scan_ev": 3.5}, {"charges": "0/−2", "above_valence_edge_in_hse06_ev": 4.21, "below_conduction_edge_in_hse06_ev": 0.23, "above_valence_edge_in_r2scan_ev": 3.42}], "vertical_levels": [{"from_charge": "0", "to_charge": "+1", "above_valence_edge_in_hse06_ev": 2.66, "below_conduction_edge_in_hse06_ev": 1.78}, {"from_charge": "−1", "to_charge": "0", "above_valence_edge_in_hse06_ev": 3.94, "below_conduction_edge_in_hse06_ev": 0.51}, {"from_charge": "−2", "to_charge": "−1", "above_valence_edge_in_hse06_ev": 3.25, "below_conduction_edge_in_hse06_ev": 1.19}], "u_by_charge_in_hse06_ev": {"0": 0.69, "−1": -0.3}, "states_in_hse06": [{"charge": "+1", "unpaired_electrons": 0, "lowest_of_the_charges_tried_at_fermi_levels": "below 3.68 eV", "formation_energy_in_r2scan_ev": -0.2, "correction_included_in_hse06_ev": 0.04, "bonds_of_the_added_W": "O at 1.75, O at 1.80, O at 1.84, O at 1.87, O at 2.04 Å", "unpaired_electrons_tried_in_either_method": [0], "starts": {"HSE06": 1, "r²SCAN": 6}, "largest_force_ev_per_angstrom": 0.019, "relaxed_positions_of_atoms_that_moved_over_0.15_angstrom": {"O72": [8.7, 2.76, 5.62]}}, {"charge": "0", "unpaired_electrons": 1, "carriers": "on or beside the defect", "lowest_of_the_charges_tried_at_fermi_levels": "above 3.68 eV and below 4.21 eV", "formation_energy_in_r2scan_ev": 2.76, "bonds_of_the_added_W": "O at 1.75, O at 1.88, O at 1.92, O at 1.93, O at 2.01 Å", "atoms_with_most_spin": [{"atom": "W105", "spin": 0.62}], "unpaired_electrons_tried_in_either_method": [1], "starts": {"HSE06": 1, "r²SCAN": 8}, "largest_force_ev_per_angstrom": 0.034}, {"charge": "−1", "unpaired_electrons": 0, "carriers": "on or beside the defect", "formation_energy_in_r2scan_ev": 6.1, "correction_included_in_hse06_ev": 0.0, "bonds_of_the_added_W": "O at 1.75, O at 1.90, O at 1.91, O at 1.93, O at 2.02 Å", "other_minima": [{"uncorrected_energy_over_this_in_hse06_ev": -0.28, "unpaired_electrons": 2, "carriers": "some trapped elsewhere in the film"}, {"uncorrected_energy_over_this_in_hse06_ev": 0.16, "unpaired_electrons": 0}, {"uncorrected_energy_over_this_in_hse06_ev": 0.37, "unpaired_electrons": 2}], "unpaired_electrons_tried_in_either_method": [0, 2], "starts": {"HSE06": 4, "r²SCAN": 11}, "largest_force_ev_per_angstrom": 0.019, "relaxed_positions_of_atoms_that_moved_over_0.15_angstrom": {"O50": [11.12, 4.08, 4.75], "W105": [9.33, 4.27, 5.44]}}, {"charge": "−2", "unpaired_electrons": 1, "carriers": "on or beside the defect", "lowest_of_the_charges_tried_at_fermi_levels": "above 4.21 eV", "formation_energy_in_r2scan_ev": 9.6, "correction_included_in_hse06_ev": 0.08, "bonds_of_the_added_W": "O at 1.91, O at 1.95, O at 2.00, O at 2.02, O at 2.07, O at 2.26 Å", "atoms_with_most_spin": [{"atom": "W105", "spin": 0.67}], "other_minima": [{"uncorrected_energy_over_this_in_hse06_ev": -0.04, "unpaired_electrons": 3, "carriers": "some trapped elsewhere in the film"}], "unpaired_electrons_tried_in_either_method": [1, 3], "starts": {"HSE06": 3, "r²SCAN": 12}, "largest_force_ev_per_angstrom": 0.018, "relaxed_positions_of_atoms_that_moved_over_0.15_angstrom": {"Nb3": [9.38, 6.39, 7.59], "Nb20": [7.78, 1.82, 6.0], "Nb28": [11.16, 8.95, 5.79], "O31": [7.95, 5.76, 6.21], "O37": [10.01, 4.57, 7.46], "O38": [0.56, 9.95, 6.25], "O50": [11.46, 4.37, 4.87], "O51": [7.1, 8.27, 5.33], "O52": [9.52, 9.72, 5.84], "O53": [6.95, 10.79, 6.62], "O66": [11.49, 8.55, 4.02], "O67": [10.52, 7.04, 6.04], "O70": [6.13, 2.41, 5.75], "O72": [8.9, 3.14, 5.5], "O76": [4.19, 11.02, 7.36], "O83": [1.63, 10.57, 9.11], "O85": [0.33, 8.24, 8.23], "O90": [7.28, 7.7, 1.81], "O93": [0.76, 5.57, 3.68], "O98": [8.65, 12.19, 4.63], "O101": [9.06, 5.2, 3.74], "W105": [9.76, 4.96, 5.6]}}], "notes_on_the_results": {"warnings": ["A later check found that this learned potential's quench tends to leave Nb₂O₅ too open. We haven't tested how that affects the defects."]}}